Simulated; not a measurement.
{"formula": "Ta5B2As", "space_group": "I4/mcm", "property": "relaxed structure and formation energy", "method": {"name": "r²SCAN", "program": "our DFT code", "known_error": "On alloys and other crystals with few anions or none in our tests, it missed measured formation enthalpies by 0.05 eV per atom and volumes by 1.5% on average. Its competing phases and elements may have used any of our builds. Put on one zero, their energies agreed within 0.13 meV per atom in nine of ten, but about one magnetic run in fifty ended in another state."}, "notes": ["A learned potential took the relaxation's first steps, and DFT finished it. No distortion of lower symmetry was looked for, except any that an order of spins or orbitals brings, so the crystal may be unstable against one.", "The values with spin–orbit coupling rest on a further run, with no atom moved. All the others leave it out. In our tests on six compounds, our DFT code and VASP differed by 0.01 eV per atom on average in the coupling's effect on the formation energy.", "The hull is built from a list of measured and predicted phases of these elements, in the same method. Most of those were relaxed by a learned potential and then loosely by DFT, which in a few left the potential's cell as it was.", "In our tests the cohesive energies of 22 transition metals missed by 0.4 eV per atom on average, and a compound carries its elements' errors in proportion.", "The states at the Fermi level are averaged over about 0.1 eV.", "A label such as Ta1 counts that element's sites, in the structure's order.", "Our list of phases has no other structure of this formula, so none was compared."], "values": {"formation_energy_eV_per_atom": -0.698, "energy_above_hull_meV_per_atom": 0, "cohesive_energy_eV_per_atom": 7.58, "band_gap_eV": 0.0, "states_at_fermi_level_per_eV_per_atom": 0.2, "unenhanced_sommerfeld_coefficient_mJ_per_K2_per_mol_of_atoms": 0.47, "density_g_per_cm3": 14.79, "volume_Å3_per_atom": 14.06, "magnetic_order": "none", "formation_energy_with_spin_orbit_eV_per_atom": -0.71, "band_gap_with_spin_orbit_eV": 0.0, "states_at_fermi_level_with_spin_orbit_per_eV_per_atom": 0.17, "dimensions_of_bonding": 3, "is_polar": false, "nearest_neighbours_Å": {"B–B": 2.12, "Ta–B": 2.41, "Ta–As": 2.66}, "neighbours": {"Ta1": "4 B at 2.48 Å, 8 Ta at 2.83 Å and 2 As at 2.89 Å [TaB₄As₂ octahedron]", "Ta2": "3 B (2 at 2.41 and 1 at 2.48 Å), 2 As at 2.66 Å and 11 Ta at 2.83 to 3.30 Å", "B": "1 B at 2.12 Å and 8 Ta (4 at 2.41 and 4 at 2.48 Å)", "As": "10 Ta (8 at 2.66 and 2 at 2.89 Å)"}, "lowest_mixture_of_other_formulas": [{"formula": "Ta3B2", "space_group": "P4/mbm", "share_of_atoms": 0.625, "formation_energy_eV_per_atom": -0.741, "structure_is_from": "the Materials Project"}, {"formula": "Ta3As", "space_group": "P4_2/n", "share_of_atoms": 0.214, "formation_energy_eV_per_atom": -0.402, "structure_is_from": "the Materials Project"}, {"formula": "Ta5As4", "space_group": "I4/m", "share_of_atoms": 0.161, "formation_energy_eV_per_atom": -0.597, "structure_is_from": "the Materials Project"}], "energy_above_that_mixture_meV_per_atom": -52}, "structure": {"cell": {"a": 6.234, "c": 11.576}, "sites": [["Ta", "4c", 0, 0, 0], ["Ta", "16l", 0.1649, 0.6649, 0.1386], ["B", "8h", 0.38, 0.88, 0], ["As", "4a", 0, 0, 0.25]], "relaxed_in": "r²SCAN", "before_relaxation": {"source": "a calculated one, made by putting other elements into a structure from the Materials Project or the Crystallography Open Database and relaxing it with the learned potential PET-OMat", "space_group": "I4/mcm", "cell": {"a": 6.27, "c": 11.662}, "sites": [["Ta", "4c", 0, 0, 0], ["Ta", "16l", 0.165, 0.665, 0.1373], ["B", "8h", 0.3793, 0.8793, 0], ["As", "4a", 0, 0, 0.25]]}}, "notes_on_the_results": {"notes": ["The formation energy is relative to bcc Ta, α-rhombohedral B and black As (not its usual form).", "The relaxed crystal is itself among the listed phases, one from Alexandria.", "No lower state came from starting with parallel spins.", "Its electrons could fill whole bands, but these overlap the next by at least 0.92 eV."]}, "run_times": {"relaxation_and_ground_state": ["The learned potential PET-MAD, first guess at the structure, which DFT may not use (16 atoms): 17 s on 4 vCPUs (Intel Xeon).", "Our DFT code, r²SCAN single point, 5 runs (16 atoms): from 10 s (147 k-points, light settings) to 29 s (432 k-points) on 4 vCPUs (AMD EPYC), summing to 88 s.", "Our DFT code, r²SCAN relaxation (16 atoms, 200 k-points, 5 steps): 10 s on 16 vCPUs (AMD EPYC).", "Our DFT code, r²SCAN single point with band energies (16 atoms, 200 k-points, bands at 112 k-points): 12 s on 16 vCPUs (AMD EPYC).", "Our DFT code, r²SCAN single point with density of states (16 atoms, 75 k-points, 600-point k-mesh for the density of states): 10 s on 16 vCPUs (AMD EPYC).", "Our DFT code, r²SCAN+SOC single point with density of states (16 atoms, 75 k-points, 600-point k-mesh for the density of states): 15 s on 16 vCPUs (AMD EPYC).", "Together these used 20 vCPU-minutes."]}}